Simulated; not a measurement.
{"formula": "AmGe2VO7", "space_group": "C2", "property": "refractive index and optical absorption", "method": {"name": "r²SCAN+U by independent particles, moved to HSE06's gap, without excitons, local fields, phonons or spin–orbit coupling", "program": "dft", "known_error": "We have no test on magnets, and in our tests on 54 other crystals with direct gaps over 1.2 eV, it missed the refractive index measured below the gap by 3% on average."}, "notes": ["Spin–orbit coupling, which is left out, splits a partly filled f shell, and may change the gap and this spectrum markedly.", "HSE06 can hold up moments and open a false gap in a compound that is really a metal, as many with one d electron or a mixed valence are.", "The onsets share the error of HSE06's gap. We have no test on such magnets, and in our tests on four magnetic dioxides of actinides HSE06 missed the measured gap by 0.3 eV on average.", "Coordinates of k are in the reciprocal axes of the conventional cell.", "The remaining notes are on the crystal's structure and ground state.", "Nearly all the compounds of Am from which the hull is built are copies of like elements' compounds, so a missing competing phase is likelier than usual.", "A partly filled 5f shell has several states in r²SCAN, and a calculation can end in one that is up to 0.1 eV per atom above the lowest, with another gap and another ranking of the magnetic orders. In our tests against measurement, r²SCAN bound trivalent americium too weakly, by about 0.8 eV for each Am atom, and tetravalent by 0.4. So it can make americium divalent where it really isn't.", "The ground state's moments on americium are the spins alone, without the orbital moments that spin–orbit coupling brings. In trivalent americium, the usual kind, the orbital moment cancels the spin, so americium may really have no moment.", "r²SCAN puts the filled 5f levels of americium too high and the empty ones too low, so the real gap may be much wider than r²SCAN's, as it was by 1.5 to 2 eV in our tests of three dioxides.", "With spin–orbit coupling a gap in r²SCAN+U is usually too narrow, so it needn't be nearer the real one than the gap without.", "r²SCAN+U can choose the wrong magnetic order, or give one to a crystal that really has none."], "caution": "Some of these results are doubtful; see the notes after them.", "structure": {"cell": {"a": 6.902, "b": 8.652, "c": 4.819, "beta": 99.6}, "sites": [["Am", "2a", 0, 0, 0], ["Ge", "4c", 0.224, 0.2774, 0.4232], ["V", "2a", 0, 0.5992, 0], ["O", "2b", 0, 0.1959, 0.5], ["O", "4c", 0.1141, 0.7855, 0.2602], ["O", "4c", 0.1938, 0.4474, 0.2289], ["O", "4c", 0.219, 0.6263, 0.7924]], "relaxed_in": "r²SCAN+U (U = 1 eV on V)", "starting_structure": "a guess, made by putting other elements into another crystal's structure, with its cell estimated from like compounds, by learned potentials and a fit to DFT's volumes"}, "values": {"refractive_index_at_long_wavelengths": 1.9, "electronic_permittivity": 3.61, "refractive_index_at_589_nm": 1.95, "refractive_index_at_589_nm_by_polarisation": {"along c": 1.89, "along b": 1.97, "perpendicular to the bc plane": 2.0}, "birefringence_at_long_wavelengths": 0.084, "birefringence_at_589_nm": 0.109, "abbe_number": 17, "onset_of_direct_absorption_at_1_per_μm_eV": 2.91, "onset_above_band_gap_eV": 0.08, "onset_of_direct_absorption_at_10_per_μm_eV": 3.23, "direct_absorption_at_589_nm_per_μm": 0, "efficiency_of_an_ideal_solar_cell_0.5_μm_thick_by_direct_absorption_percent": 5.1}, "ground_state": {"method": "r²SCAN+U", "program": "dft", "energy_above_hull_meV_per_atom": 34, "magnetic_order": "ferromagnetic", "kind_of_order_is_decided_in_this_method": false}, "notes_on_the_results": {"notes": ["Every transition is moved up by 2.33 eV, which makes the least direct gap 2.91 eV, as in HSE06. The band gap in HSE06 is 2.83 eV, and without phonons nothing is absorbed between the two.", "The transition across r²SCAN+U's least direct gap, at a point near k = (0.58, 0, −0.11), is forbidden or nearly so: its Kane energy 2|p|²/m is under 0.01 eV. No transition at that point up to 3.0 eV higher has a mean Kane energy of 1 eV.", "The polarisations' onsets lie close together: their spread, from where one reaches 1 per μm to where all do, is 0.02 eV.", "Up to 10 eV, the mean ε₂, smoothed by 0.1 eV, has peaks of 1.1 at 3.4 eV, 0.59 at 4.1 eV and 3.8 at 9.2 eV.", "Sunlight (AM1.5G) offers 2.9 mA/cm² above the band gap of 2.83 eV, of which a film 500 nm thick on a mirror, with no reflection at its front, absorbs 2.2 by direct transitions. With only the radiative loss of a perfect absorber with that gap, a film's efficiency would be 5.1%. That is as uncertain as the absorption near the edge.", "The shift exceeds the gap that it corrects, so the strength of the absorption near the edge is uncertain. Where that absorption is strong, the index is uncertain too, even at long wavelengths. In a magnet one shift for all transitions is crude, and those within an ion's own shell, which colour many such crystals, are missing. With Am, spin–orbit coupling could lower the edge by anything from almost nothing to about 1.2 eV, and no value from this spectrum is corrected for that. If p, d or f levels of Am form a band edge, spin–orbit coupling mixes them, which can brighten a weak or forbidden transition, though not one that parity forbids. r²SCAN+U misplaces the f levels of Am, so the transitions from or to them are unreliable.", "The remaining notes are on the crystal's structure and ground state.", "The magnetic order is undecided, since the lowest states are too close to rank with confidence."]}, "run_times": {"this_property": ["HSE06 single point with band energies, 2 runs (11 atoms, 54 k-points, bands at 7 k-points, spin-polarised): 3.5 to 3.9 min each on 16 vCPUs (Intel Xeon).", "PBEsol+U single point, 3 runs (11 atoms, 3×3×3 k-mesh, spin-polarised): 20 to 44 s each on 4 vCPUs (Intel Xeon), summing to 1.8 min.", "PBEsol+U search for the lowest filling of the orbitals (11 atoms, 3×3×3 k-mesh, spin-polarised, light settings): 2.1 min on 4 vCPUs (Intel Xeon).", "r²SCAN+U single point with independent-particle optics, 2 runs (11 atoms, 288 k-points, spin-polarised): 62 s (1 k-point for the optics, 32 empty bands) and 7.0 min (49 empty bands, k·p interpolation between the k-points) on 16 vCPUs (Intel Xeon).", "Together these used 4.4 vCPU-hours."]}}